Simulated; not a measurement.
{"formula": "Dy4GaSbS9", "space_group": "Aea2", "property": "refractive index and optical absorption", "method": {"name": "r²SCAN by independent particles, moved to HSE06's gap, without excitons, local fields, phonons or spin–orbit coupling", "program": "our DFT code", "known_error": "We have no test with 4f electrons held in the core, and in our tests on 54 other crystals with direct gaps over 1.2 eV, it missed the refractive index measured below the gap by 3% on average."}, "notes": ["Local fields, which are strong in a molecule or a molecular ion, would lower the index most along its bonds, and can halve the birefringence. If p, d or f levels of Sb form a band edge, spin–orbit coupling mixes them, which can brighten a weak or forbidden transition, though not one that parity forbids. The 4f electrons of Dy are held in the core, so every transition from or to them is missing, and the real crystal can absorb light below these onsets.", "The onsets share the error of HSE06's gap. In our tests on six semiconductors with 4f electrons in the core, HSE06's gap was narrower than the measured one, mostly an edge of absorption, by 0.35 eV on average and by up to 0.6.", "Coordinates of k are in the reciprocal axes of the conventional cell.", "The remaining notes are on the crystal's structure and ground state.", "Dy is calculated as trivalent, with its 4f electrons held in the core, so their moment and levels are left out. Its PAW file is pslibrary's, regenerated with an added f projector that was set by agreement with VASP.", "The gap in r²SCAN is usually too narrow, but the 4f levels that are left out, above all Pr's and Tb's, can really lie inside a wide gap, and make the real one narrower still.", "The ground state's values with spin–orbit coupling are our DFT code's without it, plus the changes that VASP finds in r²SCAN, since our DFT code can't add it with our PAW files that hold 4f electrons in the core."], "caution": "Some of these results are doubtful; see the notes after them.", "structure": {"cell": {"a": 13.488, "b": 13.842, "c": 14.099}, "sites": [["Dy", "8b", 0.0995, 0.1716, 0], ["Dy", "8b", 0.1039, 0.1093, 0.4534], ["Dy", "8b", 0.1865, 0.1659, 0.719], ["Dy", "8b", 0.1883, 0.3902, 0.4919], ["Ga", "8b", 0.0903, 0.3947, 0.2272], ["Sb", "8b", 0.1141, 0.4204, 0.7634], ["S", "4a", 0, 0, 0.0081], ["S", "4a", 0, 0, 0.6341], ["S", "8b", 0.014, 0.1928, 0.8197], ["S", "8b", 0.0695, 0.254, 0.575], ["S", "8b", 0.0819, 0.0945, 0.257], ["S", "8b", 0.0996, 0.4093, 0.9366], ["S", "8b", 0.1886, 0.3005, 0.1322], ["S", "8b", 0.1968, 0.4866, 0.316], ["S", "8b", 0.2442, 0.2321, 0.3873], ["S", "8b", 0.2464, 0.0578, 0.0713]], "relaxed_in": "r²SCAN", "starting_structure": "a measured one from the Crystallography Open Database"}, "values": {"refractive_index_at_long_wavelengths": 2.66, "electronic_permittivity": 7.05, "refractive_index_at_589_nm": 2.84, "refractive_index_at_589_nm_by_polarisation": {"along a": 2.92, "along b": 2.85, "along c": 2.76}, "birefringence_at_long_wavelengths": 0.12, "birefringence_at_589_nm": 0.159, "abbe_number": 11, "onset_of_direct_absorption_at_1_per_μm_eV": 3.2, "onset_above_band_gap_eV": 0.06, "onset_of_direct_absorption_at_10_per_μm_eV": 3.38, "direct_absorption_at_589_nm_per_μm": 0, "efficiency_of_an_ideal_solar_cell_0.5_μm_thick_by_direct_absorption_percent": 2.8}, "ground_state": {"method": "r²SCAN", "program": "our DFT code", "energy_above_hull_meV_per_atom": 0, "magnetic_order_without_4f_moments": "none"}, "notes_on_the_results": {"notes": ["Every transition is moved up by 0.51 eV, which makes the least direct gap 3.18 eV, as in HSE06. The band gap in HSE06 is 3.14 eV, and without phonons nothing is absorbed between the two.", "The transition across r²SCAN's least direct gap, at a point near k = (0.28, 0.04, 0.06), is forbidden or nearly so: its Kane energy 2|p|²/m is under 0.01 eV. The first transition at that point whose mean Kane energy is 1 eV or more lies 0.52 eV higher.", "The polarisations' onsets lie close together: their spread, from where one reaches 1 per μm to where all do, is 0.03 eV.", "Up to 10 eV, the mean ε₂, smoothed by 0.1 eV, has a peak of 9.9 at 5.8 eV.", "Sunlight (AM1.5G) offers 1.2 mA/cm² above the band gap of 3.14 eV, of which a film 500 nm thick on a mirror, with no reflection at its front, absorbs 1.1. With only the radiative loss of a perfect absorber with that gap, a film's efficiency would be 2.8%.", "Spin–orbit coupling, which is left out, narrows the least direct gap by an estimated 0.07 eV, and may move the onsets by as much."]}, "run_times": {"this_property": ["Our DFT code, HSE06 single point with band energies (60 atoms, 4 k-points, bands at 6 k-points): 13 min on 32 vCPUs (AMD EPYC).", "Our DFT code, r²SCAN single point with independent-particle optics, 2 runs (60 atoms, 16 k-points): 68 s (1 k-point for the optics, 192 empty bands) and 18 min (325 empty bands, k·p interpolation between the k-points) on 16 vCPUs (AMD EPYC).", "Together these used 12 vCPU-hours."]}}